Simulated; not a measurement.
{"stack": "SiO₂ on Si(111)", "model": "The clean cell has 273 atoms and is 11.5 × 13.3 Å in the plane. It repeats 18 Å of Si and 12 Å of amorphous SiO₂, with no vacuum. In the plane the Si has r²SCAN's lattice constant (a = 5.444 Å). The film is one small, fully bonded network of about 2.3 g/cm³, which stands in for the glass. The channel's atoms with one, two and three bonds to O number 10, 1 and 0 at interface 1, and 10, 0 and 0 at interface 2. The cell is one of 48 networks that were annealed by switching bonds under a model of springs, with six H atoms on chosen sorts of site. The learned potential PET-MAD relaxed the lowest, and r²SCAN chose among eight for a low energy, a clean gap, a small field in the channel and a usual density. The cell was aged until 47 anneals and pushes with PET-MAD proposed nothing that r²SCAN put 0.01 eV lower. r²SCAN then relaxed its atoms and its period. A real interface has many local structures, and this is only one.", "method": "Plane-wave PAW DFT, with waves that fade out about a cutoff of 510 eV and end at 561, the one k-point (¼, ¼, ¼) and 0.01 eV of Gaussian smearing. The meta-GGA r²SCAN and the screened hybrid HSE06 each relaxed all the atoms, at a fixed lattice. A layer's band edges are calculated apart, in the same functional on a k-mesh, and lined up by the potential at its inner atoms. They are the bulk material's, and lack a thin layer's confinement, though a monolayer's are those of the lone sheet. A crystal's have r²SCAN's shift from spin–orbit coupling, which nothing else has, and a glass's lie in the tails of its bands. The edges of Si are its own crystal's, unstrained, over the whole zone and with r²SCAN's shift from spin–orbit coupling. The edges of amorphous SiO₂ are the mean highest filled and lowest empty levels of 6 bulk cells of about 110 atoms, less any on an atom that lacks a bond. They lie in its bands' tails, lack spin–orbit coupling, and in HSE06 scatter by 0.03 and 0.02 eV. Learned potentials quenched those cells, which were picked from more for a low energy and a wide gap, and DFT relaxed them.", "known_errors": "Against 36 measured valence offsets at insulators, HSE06 was 0.73 eV off on average (36% of their size), mostly too low. That missed our marks, but beat predicting no change between like cases. Against 21 measured barriers for electrons, counted from either edge of the channel, HSE06 was 0.62 eV off on average (19% of their size). That missed our marks, but beat predicting no change between like cases. Laboratories differ by over 1 eV on several of these pairs, and many samples have an interlayer that these stacks lack. This stack's HSE06 barrier for holes from Si into amorphous SiO₂, as a mean over its interfaces, is 0.90 eV (20%) under the median of 4 laboratories' measurements. This stack's HSE06 barrier for electrons from the valence edge of Si into amorphous SiO₂, as a mean over its interfaces, is 0.34 eV (8%) under the median of 2 laboratories' measurements. So small an interface with a glass has a dipole of its own: over the unstrained models of SiO₂ on Si(001), HSE06's barrier for holes runs from 3.4 to 4.1 eV, a range of 18%. G₀W₀'s edges aren't shown to be better than the hybrids'. It has no vertex terms or vibrations, its gap of Si is 1.41 eV, or 26% over the 1.12 measured at room temperature, and a start from r²SCAN made seven crystals' gaps 6 to 15% narrower.", "band_offsets": [{"at": "interface 1, Si(111) under SiO₂", "from": "Si", "into": "amorphous SiO₂", "barrier for holes, eV": {"HSE06": 3.5, "HISS": 4.0, "TASK": 3.27, "r²SCAN": 2.93}, "barrier for electrons, eV": {"HSE06": 2.85, "HISS": 3.14, "TASK": 4.23, "r²SCAN": 2.67}}, {"at": "interface 2, Si(111) under SiO₂", "from": "Si", "into": "amorphous SiO₂", "barrier for holes, eV": {"HSE06": 3.65, "HISS": 4.15, "TASK": 3.4, "r²SCAN": 3.06}, "barrier for electrons, eV": {"HSE06": 2.7, "HISS": 2.99, "TASK": 4.09, "r²SCAN": 2.55}}], "layers": [{"material": "Si", "heights_angstrom": [0.0, 18.1], "bulk_gap_eV": {"HSE06": 1.13, "HISS": 1.41, "TASK": 1.0, "r²SCAN": 0.76}, "the edges' shifts by G₀W₀ from HSE06, in the bulk crystal, eV": {"valence": -0.55, "conduction": -0.27}, "HSE06's slope of an electron's energy along z, eV/nm, by a fit that is drawn towards zero where the sites scatter": 0.0}, {"material": "amorphous SiO₂", "heights_angstrom": [18.1, 30.4], "bulk_gap_eV": {"HSE06": 7.47, "HISS": 8.54, "TASK": 8.5, "r²SCAN": 6.36}, "HSE06's slope of an electron's energy along z, eV/nm, by a fit that is drawn towards zero where the sites scatter": -0.12}], "this_cell's_own_gap_at_its_k_point_eV": {"HSE06": 1.56, "HISS": 1.85, "TASK": 1.44, "r²SCAN": 1.16}, "structure_in_HSE06": {"lattice_angstrom": [[11.549, 0.0, 0.0], [0.0, 13.336, 0.0], [-0.252, 0.745, 30.436]], "symbols": ["Si", "Si", "Si", "Si", "Si", "Si", "Si", "Si", "Si", "Si", "Si", "Si", "Si", "Si", "Si", "Si", "Si", "Si", "Si", "Si", "Si", "Si", "Si", "Si", "Si", "Si", "Si", "Si", "Si", "Si", "Si", "Si", "Si", "Si", "Si", "Si", "Si", "Si", "Si", "Si", "Si", "Si", "Si", "Si", "Si", "Si", "Si", "Si", "Si", "Si", "Si", "Si", "Si", "Si", "Si", "Si", "Si", "Si", "Si", "Si", "Si", "Si", "Si", "Si", "Si", "Si", "Si", "Si", "Si", "Si", "Si", "Si", "Si", "Si", "Si", "Si", "Si", "Si", "Si", "Si", "Si", "Si", "Si", "Si", "Si", "Si", "Si", "Si", "Si", "Si", "Si", "Si", "Si", "Si", "Si", "Si", "Si", "Si", "Si", "Si", "Si", "Si", "Si", "Si", "Si", "Si", "Si", "Si", "Si", "Si", "Si", "Si", "Si", "Si", "Si", "Si", "Si", "Si", "Si", "Si", "Si", "Si", "Si", "Si", "Si", "Si", "Si", "Si", "Si", "Si", "Si", "Si", "Si", "Si", "Si", "Si", "Si", "Si", "Si", "Si", "Si", "Si", "Si", "Si", "H", "Si", "H", "H", "H", "Si", "H", "O", "H", "Si", "Si", "Si", "Si", "Si", "Si", "Si", "Si", "Si", "Si", "Si", "Si", "Si", "Si", "Si", "Si", "Si", "Si", "Si", "Si", "Si", "Si", "Si", "Si", "Si", "Si", "Si", "Si", "Si", "Si", "Si", "Si", "Si", "Si", "Si", "Si", "O", "O", "O", "O", "O", "O", "O", "O", "O", "O", "O", "O", "O", "O", "O", "O", "O", "O", "O", "O", "O", "O", "O", "O", "O", "O", "O", "O", "O", "O", "O", "O", "O", "O", "O", "O", "O", "O", "O", "O", "O", "O", "O", "O", "O", "O", "O", "O", "O", "O", "O", "O", "O", "O", "O", "O", "O", "O", "O", "O", "O", "O", "O", "O", "O", "O", "O", "O", "O", "O", "O", "O", "O", "O", "O", "O", "O", "O", "O", "O", "O", "O", "O", "O"], "positions_angstrom": [[3.78, 0.4, 0.79], [1.96, 3.46, 0.75], [0.03, 6.9, 0.74], [11.44, 0.28, 0.7], [5.67, 3.6, 0.83], [9.54, 3.62, 0.56], [7.62, 6.86, 0.85], [7.61, 0.21, 0.66], [1.85, 10.28, 0.73], [5.6, 10.34, 0.69], [3.75, 6.93, 0.74], [9.58, 10.26, 0.68], [11.46, 2.51, 1.45], [7.65, 2.47, 1.41], [1.89, 5.72, 1.49], [5.66, 5.82, 1.59], [3.75, 9.15, 1.52], [3.82, 2.5, 1.76], [1.85, 12.52, 1.45], [11.49, 9.14, 1.49], [9.61, 5.8, 1.49], [5.67, 12.53, 1.51], [9.54, 12.48, 1.48], [7.59, 9.17, 1.36], [11.47, 2.5, 3.82], [7.65, 2.47, 3.79], [1.87, 5.78, 3.85], [5.68, 5.82, 3.91], [3.77, 9.15, 3.87], [3.79, 2.49, 4.05], [1.85, 12.5, 3.82], [11.47, 9.14, 3.84], [9.58, 5.8, 3.84], [5.69, 12.5, 3.86], [9.55, 12.48, 3.83], [7.61, 9.16, 3.76], [1.82, 1.37, 4.66], [5.74, 1.37, 4.68], [3.78, 4.72, 4.73], [1.85, 8.02, 4.61], [11.47, 11.37, 4.61], [11.49, 4.7, 4.65], [9.55, 1.37, 4.61], [5.71, 8.06, 4.63], [9.53, 8.04, 4.59], [7.62, 11.37, 4.6], [7.64, 4.7, 4.6], [3.76, 11.38, 4.64], [1.83, 1.36, 7.02], [5.73, 1.36, 7.02], [3.78, 4.72, 7.05], [1.85, 8.03, 6.97], [11.47, 11.37, 6.97], [11.49, 4.7, 7.0], [9.55, 1.37, 6.97], [5.71, 8.05, 6.99], [9.54, 8.04, 6.97], [7.63, 11.36, 6.97], [7.64, 4.71, 6.96], [3.77, 11.38, 6.99], [3.78, 0.26, 7.79], [1.85, 3.59, 7.79], [11.47, 6.93, 7.76], [11.45, 0.25, 7.79], [5.72, 3.6, 7.76], [9.55, 3.59, 7.75], [7.62, 6.93, 7.77], [7.64, 0.24, 7.77], [1.84, 10.25, 7.75], [5.7, 10.27, 7.77], [3.78, 6.94, 7.78], [9.55, 10.26, 7.76], [3.78, 0.26, 10.15], [1.85, 3.59, 10.14], [-0.06, 6.93, 10.12], [11.45, 13.58, 10.15], [5.73, 3.6, 10.11], [9.55, 3.6, 10.1], [7.63, 6.93, 10.14], [7.63, 13.58, 10.12], [1.83, 10.24, 10.1], [5.71, 10.27, 10.13], [3.78, 6.93, 10.12], [9.56, 10.26, 10.13], [-0.09, 2.48, 10.89], [7.65, 2.46, 10.89], [1.86, 5.82, 10.91], [5.69, 5.81, 10.91], [3.77, 9.16, 10.88], [3.8, 2.51, 10.89], [1.84, 12.46, 10.88], [-0.09, 9.14, 10.94], [9.56, 5.83, 10.89], [5.71, 12.48, 10.93], [9.53, 12.47, 10.96], [7.63, 9.16, 10.92], [-0.08, 2.48, 13.23], [7.66, 2.46, 13.23], [1.88, 5.81, 13.27], [5.69, 5.79, 13.27], [3.76, 9.15, 13.22], [3.82, 2.54, 13.23], [1.83, 12.44, 13.23], [-0.1, 9.13, 13.32], [9.58, 5.83, 13.23], [5.71, 12.49, 13.3], [9.5, 12.48, 13.33], [7.64, 9.16, 13.28], [1.89, 1.37, 13.84], [5.72, 1.4, 14.02], [3.77, 4.73, 14.18], [1.87, 8.03, 14.05], [-0.12, 11.37, 14.07], [-0.05, 4.7, 14.02], [9.57, 1.38, 14.11], [5.7, 8.04, 13.94], [9.51, 8.01, 14.13], [7.59, 11.35, 14.18], [7.66, 4.69, 13.93], [3.77, 11.36, 14.02], [1.93, 1.35, 16.12], [5.72, 1.41, 16.36], [3.77, 4.74, 16.62], [1.88, 8.04, 16.4], [11.37, 11.36, 16.42], [-0.02, 4.71, 16.37], [9.61, 1.41, 16.5], [5.69, 8.04, 16.26], [9.47, 7.95, 16.53], [7.54, 11.33, 16.6], [7.69, 4.66, 16.24], [3.74, 11.34, 16.37], [3.8, 13.58, 17.02], [1.81, 3.45, 17.15], [-0.04, 6.93, 17.17], [0.07, 13.62, 17.06], [5.8, 3.64, 17.15], [9.62, 3.68, 17.23], [7.45, 6.79, 17.15], [7.61, 13.64, 17.17], [1.76, 10.27, 17.09], [5.55, 10.15, 17.27], [3.85, 7.05, 17.3], [9.48, 10.17, 17.31], [3.74, 13.62, 18.5], [0.17, 6.82, 19.5], [1.22, 5.84, 19.87], [1.86, 10.24, -0.76], [5.51, 3.62, -0.65], [11.11, 13.06, 25.64], [9.86, 13.1, 24.89], [1.39, 6.82, 22.59], [0.61, 7.23, 22.97], [10.91, 7.79, 28.08], [8.9, 10.39, 20.38], [4.54, 8.73, 19.85], [10.43, 3.34, 22.87], [3.76, 8.09, 28.03], [6.03, 0.88, 22.39], [3.55, 11.66, 25.58], [10.65, 0.89, 21.43], [2.56, 6.34, 23.61], [8.64, 4.76, 25.06], [7.3, 1.35, 27.96], [5.09, 3.26, 26.93], [3.17, 1.47, 21.7], [5.99, 3.27, 24.15], [-0.02, 1.66, 28.05], [7.97, 7.63, 28.3], [2.69, 2.64, 28.71], [1.99, 3.39, 23.52], [2.27, 0.71, 24.4], [6.04, 11.56, 23.89], [1.62, 9.56, 20.15], [8.03, 13.29, 20.16], [0.72, 10.58, 24.96], [9.31, 10.27, 28.09], [9.52, 4.82, 20.2], [5.19, 5.51, 22.28], [7.53, 11.98, 26.46], [1.2, 1.63, 19.54], [7.03, 6.89, 24.01], [1.47, 7.93, 26.1], [6.72, 9.16, 22.05], [5.01, 10.84, 28.0], [6.56, 5.18, 19.65], [-0.11, 11.29, 22.02], [9.42, 3.71, 27.89], [5.73, 6.28, 26.64], [9.09, 4.64, 26.61], [9.47, 7.05, 28.1], [7.44, 0.52, 18.79], [9.23, 4.42, 29.34], [5.02, 2.86, 25.37], [4.82, 11.05, 24.8], [3.64, 3.33, 27.61], [3.76, 11.45, 27.18], [7.31, 14.08, 29.46], [10.26, 6.27, 20.04], [3.31, 13.25, 25.35], [4.76, 1.39, 21.55], [3.51, 1.58, 29.63], [-0.15, 12.9, 21.94], [3.38, 7.69, 29.53], [4.37, 6.81, 27.27], [8.93, 11.3, 26.91], [8.49, 2.41, 27.81], [7.93, 4.91, 20.45], [5.79, 4.72, 27.04], [0.75, 13.6, 24.67], [0.34, 7.13, 26.96], [10.63, 9.37, 27.8], [9.54, 13.79, 20.35], [5.59, 12.97, 23.29], [5.12, 4.1, 23.07], [2.37, 7.14, 25.02], [9.73, 3.91, 18.87], [1.99, 3.82, 29.6], [4.88, 9.24, 28.03], [10.13, 4.15, 21.52], [1.12, 10.64, 21.22], [7.51, 13.54, 26.85], [3.15, 9.19, 20.52], [2.45, 4.81, 24.07], [7.2, 13.83, 21.4], [5.07, 11.35, 29.52], [11.1, 1.08, 29.49], [6.91, 6.47, 18.7], [2.55, 1.1, 20.26], [10.03, 1.78, 22.65], [7.33, 11.75, 24.86], [9.54, 9.96, 18.95], [6.64, 6.09, 22.68], [0.0, 7.62, 29.54], [4.14, 7.45, 18.9], [5.92, 2.14, 27.73], [8.07, 9.24, 28.26], [10.94, 3.15, 27.8], [5.32, 5.38, 20.67], [0.55, 13.8, 18.64], [9.69, 4.01, 24.12], [0.01, 11.55, 26.04], [0.13, 1.9, 20.72], [1.53, 2.99, 18.72], [8.43, 6.32, 24.63], [7.99, 9.24, 21.05], [7.98, 11.68, 20.11], [10.06, 10.72, 21.43], [5.81, 6.63, 25.06], [3.94, 6.44, 22.76], [7.22, 4.06, 24.81], [2.47, 8.59, 27.19], [0.01, 10.83, 23.55], [10.97, 13.96, 26.95], [6.31, 10.61, 22.61], [0.61, 8.28, 20.1], [5.54, 8.49, 21.13], [7.04, 7.03, 27.17], [0.42, 3.44, 23.24], [7.29, 7.23, 29.69], [7.12, 8.39, 23.44], [9.47, 11.1, 29.47], [6.36, 11.26, 27.26], [5.25, 9.85, 18.88], [2.72, 2.96, 22.13], [2.65, 13.78, 22.84], [6.59, 2.0, 23.39], [2.34, 2.29, 24.65], [0.58, 9.02, 25.3], [2.3, 10.88, 24.95], [1.65, 10.3, 18.72], [1.57, 1.78, 27.93], [6.13, 3.88, 18.76]]}, "run_times": ["r²SCAN relaxation (273 atoms): 68 s on 16 vCPUs (AMD EPYC).", "r²SCAN single point with a search for lower states in the DFT code (273 atoms): 159 s on 16 vCPUs (AMD EPYC).", "HSE06 relaxation (273 atoms): 340 s on 16 vCPUs (AMD EPYC).", "HSE06 single point with a search for lower states in the DFT code (273 atoms): 35 s on one H200.", "HISS single point with a search for lower states in the DFT code (273 atoms): 85 s on one H200.", "TASK single point with a search for lower states in the DFT code (273 atoms): 125 s on 16 vCPUs (AMD EPYC)."]}